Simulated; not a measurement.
{"formula": "SrCuAl3", "space_group": "I4mm", "property": "electric field gradients and quadrupole couplings", "method": {"name": "r²SCAN", "program": "dft", "known_error": "In our tests on 74 crystals, 83 quadrupole couplings of various elements lay typically 10% from the measured ones, and within 25% four times in five, though small ones can be far off."}, "notes": ["The gradients are for atoms at rest. Vzz is the tensor's principal value of largest size. A coupling is the size of eQVzz/h, for the isotope's tabulated quadrupole moment Q (Stone, IAEA, INDC(NDS)-0833, 2021). A site's number counts its element's sites in the structure's order."], "caution": "Some of these results are doubtful; see the notes after them.", "values": {"sites": {"Sr": {"Vzz_1e21_V_per_m2": 3.12, "asymmetry": 0.0, "isotope": "87Sr", "quadrupole_coupling_size_MHz": 23.0, "highest_NQR_line_MHz": 3.83}, "Cu": {"Vzz_1e21_V_per_m2": -0.73, "asymmetry": 0.0, "Vzz_axis": "along c (towards a neighbouring Al)", "isotope": "63Cu", "quadrupole_coupling_size_MHz": 3.9, "highest_NQR_line_MHz": 1.95}, "Al1": {"Vzz_1e21_V_per_m2": -0.57, "asymmetry": 0.0, "isotope": "27Al", "quadrupole_coupling_size_MHz": 2.03, "highest_NQR_line_MHz": 0.61}, "Al2": {"Vzz_1e21_V_per_m2": -1.2, "asymmetry": 0.53, "isotope": "27Al", "quadrupole_coupling_size_MHz": 4.25, "highest_NQR_line_MHz": 1.22}}}, "structure": {"cell": {"a": 4.273, "c": 11.083}, "sites": [["Sr", "2a", 0, 0, 0], ["Cu", "2a", 0, 0, 0.3799], ["Al", "2a", 0, 0, 0.6074], ["Al", "4b", 0, 0.5, 0.2588]], "relaxed_in": "r²SCAN", "starting_structure": "a calculated one from the Alexandria database"}, "ground_state": {"method": "r²SCAN", "program": "dft", "energy_above_hull_meV_per_atom": 22, "magnetic_order": "none"}, "notes_on_the_results": {"notes": ["By Löwdin's projections, Cu's d orbitals hold 9.71 electrons, and dxy + dx²−y² − (dxz + dyz)/2 − dz² is 0.00, with z along the axis of Vzz. These counts move charge from anions to cations, so they compare only between sites with like neighbours, and to about 0.03 electron. A positive imbalance makes Vzz more positive, but uneven p orbitals, which aren't counted, often outweigh it.", "At Sr, Al1 and Al2, a coarser mesh of k-points may change the gradient by up to a quarter, or by 0.04 × 10²¹ V/m² where it is small."]}, "run_times": {"this_property": ["r²SCAN single point with electric field gradients, 2 runs (5 atoms): 13 s (1,944 k-points) and 21 s (4,000 k-points) on 4 vCPUs (AMD EPYC).", "r²SCAN single point (5 atoms, 864 k-points): 9 s on 4 vCPUs (AMD EPYC).", "Together these used 2.9 vCPU-minutes."]}}